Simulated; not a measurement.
{"material": "amorphous Ta₁₆Zr₁₅La₅Te₆₄ oxide", "family": "optical oxide films and glasses", "design": {"base": "Te", "second": "Zr", "second_percent": 15, "third": "Ta", "third_percent": 16, "fourth": "La", "fourth_percent": 5}, "nominal_atomic_percent": {"La": 1.64, "O": 67.27, "Ta": 5.24, "Te": 20.95, "Zr": 4.91}, "method": "One cell of this glass, which learned potentials quenched from the melt and DFT then relaxed. One cell's values scatter about the glass's. Springs kept the hot anions from pairing. So fast a quench leaves more disorder than a real glass has, and the composition may really crystallise or unmix. VASP then calculated the cells in r²SCAN+rVV10 at one k-point, without spin. A learned potential proposes how the ions follow a strain or a field, and directions in which it slides are pinned. That can leave one cell's modulus a fifth too high. The moduli are Voigt's averages, an upper bound. Neighbours are counted within 1.32 times the cation's usual distance to its three nearest anions, and their means are over the cations. The mean bond length averages each kind of bond's median. The formation energy is from the elements' crystals and molecules, with no correction. The electrons' responses are plain r²SCAN's. The spectrum is of independent electrons on a finer mesh, with the empty bands raised by HSE06's shift. Tauc's line is fitted where α is 30,000 to 200,000 per cm, and no gap is given where it ends well below the cells' lowest transitions. The index is at 633 nm, from ε∞ in a finite field, with that spectrum's dispersion.", "check_against_measurements": {"summary": "Against measurements on dense films and bulk glasses of oxides and oxynitrides, this method's mean error, and its root-mean-square error in a change, were: density 1% low and 5% (45 cases); Young's modulus 18% low and 21% (29 cases); index 1% high and 3% (34 cases); dielectric constant κ 3% low and 37% (76 cases); Tauc gap 13% low and 23% (31 cases, and 1 with no value). Over amorphous materials of all sorts, they were 1% high and 2% for 50 bond lengths, and 1% high and 13% for 53 coordination numbers. No formation energy or thermal conductivity was compared.", "properties": {"density": {"bar": "met", "least_change_taken_as_resolved": "12%"}, "Young's modulus": {"bar": "missed, with an error in a change of 21% (23% among films), against a bar of 11% and 64% for predicting no change", "least_change_taken_as_resolved": "26%"}, "refractive index": {"bar": "missed, with an error in a change of 4.1% among films, against a bar of 3.5% and 19% for predicting no change", "least_change_taken_as_resolved": "7%"}, "dielectric constant κ": {"bar": "missed, with an error in a change of 37% (45% among films), against a bar of 15% and 90% for predicting no change", "least_change_taken_as_resolved": "57%"}, "Tauc gap": {"bar": "missed, with an error in a change of 23%, against a bar of 9% and 39% for predicting no change", "least_change_taken_as_resolved": "26%"}, "mean bond length": {"bar": "missed, with an error in a change of 2.7% among films, against a bar of 2% and 22% for predicting no change", "least_change_taken_as_resolved": "4%"}, "mean coordination number": {"bar": "missed, with an error in a change of 13% (15% among films), against a bar of 10% and 69% for predicting no change", "least_change_taken_as_resolved": "17%"}}}, "atoms_in_the_cell": {"La": 1, "O": 66, "Ta": 5, "Te": 21, "Zr": 5}, "density_g_per_cm3": 5.876, "youngs_modulus_gpa": 60.824, "mean_coordination": 4.719, "mean_bond_length_angstrom": 2.022, "formation_energy_ev_per_atom": -1.919, "static_dielectric_constant": 19.96, "refractive_index": 2.154, "tauc_gap_ev": 3.628, "bulk_modulus_gpa": 39.482, "shear_modulus_gpa": 24.462, "electronic_dielectric_constant": 4.4, "hse06_gap_between_levels_at_gamma_ev": 4.113, "failures": [], "structure_from_the_learned_potential": {"cubic_cell_side_angstrom": 11.332, "positions_angstrom": {"La": [[4.351, 4.897, 10.381]], "O": [[7.63, 11.009, 7.761], [3.748, 10.549, 10.164], [0.936, 2.706, 1.456], [9.734, 5.285, 5.543], [4.601, 4.145, 1.861], [3.891, 7.902, 6.542], [5.761, 0.999, 9.085], [5.092, 4.819, 4.674], [2.22, 5.797, 10.805], [3.302, 1.093, 8.07], [3.799, 9.961, 4.316], [5.267, 1.082, 5.953], [4.672, 0.556, 0.577], [3.361, 1.575, 2.658], [0.238, 7.197, 10.804], [3.895, 6.648, 1.219], [6.111, 5.292, 8.705], [10.894, 2.671, 5.078], [10.578, 9.63, 8.053], [8.635, 1.395, 3.422], [7.407, 4.334, 6.524], [2.296, 4.295, 5.716], [4.748, 9.371, 1.509], [9.359, 3.276, 0.3], [6.032, 11.322, 3.405], [1.448, 6.923, 5.489], [8.332, 6.751, 7.679], [10.483, 8.848, 5.339], [10.327, 9.013, 1.116], [1.324, 8.674, 3.463], [4.505, 7.312, 9.508], [11.044, 0.567, 0.049], [1.617, 7.874, 8.479], [5.991, 9.709, 5.746], [9.22, 2.004, 7.069], [9.244, 10.335, 10.202], [3.902, 7.351, 3.912], [2.413, 5.31, 3.205], [2.263, 1.09, 10.91], [2.439, 8.642, 0.012], [4.683, 3.682, 7.161], [11.155, 0.804, 8.841], [6.3, 6.096, 11.169], [11.012, 6.378, 7.663], [6.308, 8.38, 8.012], [8.145, 10.749, 1.42], [10.158, 7.383, 3.193], [1.724, 9.516, 6.175], [8.206, 2.111, 9.511], [8.5, 5.159, 9.959], [7.822, 7.993, 1.809], [9.01, 7.492, 10.462], [6.852, 8.663, 10.861], [3.186, 2.98, 9.474], [0.828, 0.323, 3.163], [7.66, 8.014, 4.61], [9.933, 4.233, 2.977], [11.045, 4.938, 9.842], [0.628, 2.847, 7.567], [2.505, 1.598, 5.708], [6.089, 6.502, 2.703], [8.297, 10.785, 5.041], [5.043, 2.729, 11.066], [7.234, 1.916, 1.002], [6.173, 2.52, 3.51], [2.367, 5.087, 8.311]], "Ta": [[1.123, 6.179, 9.109], [2.724, 8.372, 4.999], [8.693, 9.219, 0.343], [4.129, 1.324, 10.042], [4.445, 5.547, 3.152]], "Te": [[1.148, 5.198, 4.612], [3.617, 0.238, 6.373], [9.305, 5.178, 7.445], [9.288, 3.554, 4.532], [7.216, 1.535, 7.913], [1.953, 7.072, 0.893], [10.996, 1.418, 6.823], [10.018, 5.942, 11.12], [0.69, 2.138, 10.971], [11.095, 10.465, 9.757], [5.722, 5.189, 6.737], [5.584, 9.479, 3.835], [7.695, 3.461, 10.822], [7.855, 9.555, 6.386], [3.315, 10.415, 0.702], [8.264, 6.831, 3.318], [1.593, 1.971, 3.218], [8.927, 1.179, 1.549], [10.83, 9.209, 3.481], [4.421, 8.682, 8.25], [6.946, 1.223, 4.64]], "Zr": [[0.246, 8.346, 6.967], [2.694, 3.169, 7.44], [7.104, 6.983, 9.463], [5.793, 7.631, 0.976], [5.105, 2.181, 1.808]]}}, "structure_relaxed_by_dft": {"cubic_cell_side_angstrom": 11.395, "positions_angstrom": {"La": [[4.362, 4.937, 10.441]], "O": [[7.664, 11.066, 7.842], [3.779, 10.628, 10.202], [0.944, 2.621, 1.456], [9.75, 5.314, 5.592], [4.626, 4.183, 1.862], [3.916, 7.92, 6.578], [5.802, 1.06, 9.123], [5.155, 4.859, 4.683], [2.229, 5.859, 10.858], [3.343, 1.126, 8.096], [3.847, 9.99, 4.384], [5.29, 1.073, 5.978], [4.678, 0.574, 0.559], [3.379, 1.575, 2.647], [0.225, 7.217, 10.86], [3.909, 6.699, 1.214], [6.139, 5.319, 8.758], [10.951, 2.725, 5.159], [10.619, 9.659, 8.083], [8.612, 1.369, 3.399], [7.465, 4.343, 6.628], [2.337, 4.365, 5.776], [4.765, 9.423, 1.433], [9.385, 3.311, 0.32], [6.092, 11.335, 3.486], [1.465, 6.95, 5.524], [8.401, 6.763, 7.755], [10.556, 8.921, 5.35], [10.36, 9.047, 1.107], [1.328, 8.698, 3.507], [4.482, 7.359, 9.541], [11.116, 0.53, 0.02], [1.575, 7.919, 8.536], [6.044, 9.752, 5.822], [9.291, 1.994, 7.128], [9.303, 10.372, 10.238], [3.903, 7.368, 3.938], [2.448, 5.32, 3.252], [2.271, 1.102, 10.923], [2.45, 8.692, 11.387], [4.729, 3.712, 7.198], [11.211, 0.771, 8.864], [6.312, 6.152, 11.213], [11.077, 6.385, 7.684], [6.333, 8.368, 8.061], [8.145, 10.791, 1.38], [10.177, 7.471, 3.222], [1.734, 9.525, 6.226], [8.25, 2.149, 9.556], [8.539, 5.188, 10.046], [7.851, 8.056, 1.802], [9.07, 7.516, 10.534], [6.901, 8.692, 10.897], [3.212, 3.014, 9.517], [0.904, 0.294, 3.26], [7.697, 8.107, 4.599], [10.06, 4.281, 3.029], [11.073, 4.991, 9.882], [0.653, 2.851, 7.623], [2.544, 1.652, 5.747], [6.117, 6.57, 2.699], [8.348, 10.864, 5.129], [5.048, 2.757, 11.118], [7.237, 1.917, 0.99], [6.141, 2.497, 3.521], [2.378, 5.127, 8.37]], "Ta": [[1.113, 6.214, 9.159], [2.741, 8.412, 5.026], [8.74, 9.259, 0.318], [4.153, 1.352, 10.073], [4.484, 5.584, 3.172]], "Te": [[1.191, 5.23, 4.655], [3.628, 0.277, 6.402], [9.358, 5.193, 7.493], [9.368, 3.602, 4.553], [7.277, 1.542, 7.967], [1.987, 7.135, 0.88], [11.065, 1.445, 6.868], [10.085, 5.976, 11.187], [0.683, 2.101, 11.029], [11.144, 10.502, 9.774], [5.781, 5.207, 6.808], [5.641, 9.516, 3.938], [7.754, 3.49, 10.874], [7.918, 9.645, 6.454], [3.35, 10.478, 0.666], [8.287, 6.914, 3.315], [1.624, 1.955, 3.23], [8.897, 1.149, 1.544], [10.91, 9.264, 3.509], [4.461, 8.708, 8.272], [6.951, 1.253, 4.656]], "Zr": [[0.238, 8.371, 6.987], [2.719, 3.219, 7.486], [7.16, 7.016, 9.525], [5.811, 7.698, 0.966], [5.114, 2.213, 1.783]]}}, "run_times": ["melt and quench on the learned potential PET-MAD-S 1.6, 6 runs (98 to 104 atoms): 3,683 to 5,602 s each on 4 vCPUs (Intel Xeon).", "r²SCAN+rVV10 relaxation in VASP, 6 runs (98 to 104 atoms): 401 to 1,350 s each on 16 vCPUs (AMD EPYC, Intel Xeon).", "r²SCAN response to a field in VASP, 4 runs (98 to 104 atoms): 2,039 to 3,734 s each on 16 vCPUs (AMD EPYC, Intel Xeon).", "r²SCAN+rVV10 force constants in VASP, 4 runs (98 to 104 atoms): 480 to 799 s each on 16 vCPUs (AMD EPYC, Intel Xeon).", "r²SCAN+rVV10 elastic constants in VASP, 6 runs (98 to 104 atoms): 810 to 1,613 s each on 16 vCPUs (AMD EPYC, Intel Xeon).", "HSE06 levels in VASP, 4 runs (98 to 104 atoms): 232 to 400 s each on 16 vCPUs (AMD EPYC, Intel Xeon).", "r²SCAN optical spectrum in VASP, 4 runs (98 to 104 atoms): 537 to 852 s each on 16 vCPUs (Intel Xeon)."]}